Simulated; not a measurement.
{"material": "amorphous Ge₃₆As₁₃Te₅₁", "family": "selector and phase-change alloys", "design": {"base": "Te", "second": "Ge", "second_percent": 36, "third": "As", "third_percent": 13, "fourth": null, "fourth_percent": 0}, "nominal_atomic_percent": {"As": 13.0, "Ge": 36.0, "Te": 51.0}, "method": "One cell of this glass, which learned potentials quenched from the melt and DFT then relaxed. One cell's values scatter about the glass's. The melts were cooled under a load, which was chosen to bring six trial glasses near their measured densities. So fast a quench leaves more disorder than a real glass has, and the composition may really crystallise or unmix. VASP then calculated the cells in r²SCAN+rVV10 at one k-point, without spin. A cell counts as relaxed if no force is over 0.15 eV/Å. A learned potential proposes how the ions follow a strain or a field, and directions in which it slides are pinned. That can leave one cell's modulus a fifth too high. The moduli are Voigt's averages, an upper bound. Neighbours are counted within 0.4 Å of the sum of their covalent radii but not across four-membered rings, and their means are over the atoms. The mean bond length averages each kind of bond's median. The formation energy is from the elements' crystals and molecules, whose runs had their own cutoff and k-meshes, with no correction. The electrons' responses are plain r²SCAN's. The spectrum is of independent electrons on a finer mesh, with the empty bands raised by HSE06's shift. Tauc's line is fitted where α is 100,000 to 400,000 per cm. The index is at 1550 nm, from that spectrum alone. The index leaves out the defects' absorption, below the Tauc gap or under 0.25 eV in r²SCAN. A nearly gapless cell's index can be a fifth from the others'.", "check_against_measurements": {"summary": "Against measurements on chalcogenide films and glasses, this method's mean error, and its root-mean-square error in a change, were: density 3% low and 4% (32 cases, and 1 with no value); Young's modulus 14% low and 20% (32 cases); index 7% high and 11% (18 cases); dielectric constant κ 4% high and 24% (8 cases, and 2 with no value); Tauc gap 22% low and 29% (27 cases). Over amorphous materials of all sorts, they were 1% high and 2% for 50 bond lengths, and 1% high and 13% for 53 coordination numbers. Between like materials the Tauc gap did no better than predicting no change. There were too few cases to judge dielectric constant κ. No formation energy or thermal conductivity was compared.", "properties": {"density": {"bar": "met", "least_change_taken_as_resolved": "10%"}, "Young's modulus": {"bar": "missed, with an error in a change of 20%, against a bar of 13% and 44% for predicting no change", "least_change_taken_as_resolved": "22%"}, "refractive index": {"bar": "missed, with an error in a change of 11%, against a bar of 3.5% and 22% for predicting no change", "least_change_taken_as_resolved": "13%"}, "mean bond length": {"bar": "missed, with an error in a change of 2.7% among films, against a bar of 2% and 22% for predicting no change", "least_change_taken_as_resolved": "4%"}, "mean coordination number": {"bar": "missed, with an error in a change of 13% (15% among films), against a bar of 10% and 69% for predicting no change", "least_change_taken_as_resolved": "17%"}}, "failed": {"Tauc gap, between like materials": "an error in a change of 29%, against a bar of 9% and 24% for predicting no change"}}, "atoms_in_the_cell": {"As": 14, "Ge": 37, "Te": 53}, "density_g_per_cm3": 5.225, "youngs_modulus_gpa": 24.397, "mean_coordination": 2.942, "mean_bond_length_angstrom": 2.65, "formation_energy_ev_per_atom": 0.066, "static_dielectric_constant": 22.114, "refractive_index": 4.392, "tauc_gap_ev": 0.501, "bulk_modulus_gpa": 17.959, "shear_modulus_gpa": 9.578, "electronic_dielectric_constant": 14.737, "hse06_gap_between_levels_at_gamma_ev": 0.691, "failures": [], "structure_from_the_learned_potential": {"cubic_cell_side_angstrom": 14.866, "positions_angstrom": {"As": [[8.594, 4.695, 4.63], [5.27, 11.805, 12.096], [13.281, 10.27, 1.496], [8.89, 6.52, 6.235], [9.415, 12.097, 8.62], [12.695, 0.036, 12.558], [12.208, 3.646, 14.628], [1.863, 0.838, 5.078], [0.281, 0.067, 12.122], [0.967, 2.134, 13.294], [10.806, 1.56, 4.435], [10.313, 4.595, 12.726], [14.044, 3.897, 4.846], [1.364, 4.932, 5.405]], "Ge": [[9.762, 3.069, 6.089], [7.299, 6.726, 12.058], [11.453, 7.654, 2.625], [13.371, 2.605, 6.823], [12.298, 9.664, 7.658], [8.213, 4.114, 9.564], [8.031, 8.275, 4.716], [0.505, 8.338, 8.714], [10.681, 13.177, 1.974], [5.683, 11.187, 4.154], [2.517, 2.038, 0.761], [2.273, 10.32, 1.38], [5.02, 12.514, 9.782], [6.973, 3.161, 13.04], [1.782, 12.475, 2.579], [12.783, 10.77, 9.876], [13.826, 3.534, 12.853], [6.597, 13.816, 12.72], [12.496, 5.836, 5.388], [2.003, 5.678, 11.81], [8.848, 0.264, 5.224], [5.14, 2.312, 14.606], [12.118, 1.228, 14.678], [5.217, 9.425, 2.505], [1.977, 2.843, 6.531], [1.543, 12.336, 9.641], [10.282, 10.335, 14.319], [13.809, 9.559, 5.264], [3.599, 8.783, 11.036], [9.086, 11.442, 10.956], [2.59, 4.478, 3.299], [7.075, 10.246, 11.663], [5.961, 3.755, 5.688], [1.327, 14.632, 1.19], [4.498, 5.752, 2.181], [7.552, 12.673, 3.523], [13.393, 3.152, 2.299]], "Te": [[7.727, 8.937, 13.753], [3.629, 2.037, 3.44], [14.296, 11.826, 3.622], [13.963, 7.42, 3.454], [4.65, 5.973, 4.91], [0.347, 9.322, 14.838], [12.609, 2.129, 10.962], [5.771, 14.62, 0.195], [11.567, 7.976, 0.041], [4.59, 10.372, 0.18], [13.672, 0.398, 1.907], [13.023, 7.272, 8.555], [6.144, 3.541, 1.893], [8.343, 5.098, 14.398], [5.891, 4.517, 11.009], [9.832, 0.61, 0.758], [6.158, 8.449, 10.024], [6.81, 5.636, 7.605], [6.962, 0.331, 3.47], [6.956, 12.956, 8.063], [12.363, 12.228, 14.843], [3.637, 14.652, 10.433], [14.3, 5.955, 12.156], [11.407, 4.065, 7.818], [2.547, 6.733, 9.398], [1.288, 13.245, 13.842], [14.748, 12.681, 7.599], [0.34, 10.077, 10.78], [9.203, 13.382, 12.669], [3.476, 7.145, 13.319], [2.674, 3.122, 11.597], [9.524, 6.31, 10.512], [11.009, 9.789, 11.655], [9.286, 2.287, 11.967], [9.643, 9.535, 7.991], [4.343, 2.623, 7.643], [0.396, 2.52, 8.577], [12.428, 0.323, 6.065], [7.172, 7.714, 2.311], [12.873, 13.356, 9.522], [3.3, 12.175, 4.815], [8.233, 1.456, 7.47], [6.177, 0.862, 10.991], [2.853, 8.521, 3.226], [0.784, 4.149, 1.269], [3.465, 10.98, 8.403], [3.891, 14.762, 6.414], [8.398, 11.807, 1.26], [10.428, 9.39, 4.263], [9.453, 12.599, 5.317], [10.827, 5.086, 3.151], [1.36, 9.063, 6.371], [6.374, 9.703, 6.136]]}}, "structure_relaxed_by_dft": {"cubic_cell_side_angstrom": 14.943, "positions_angstrom": {"As": [[8.685, 4.685, 4.727], [5.221, 11.86, 12.237], [13.378, 10.373, 1.574], [8.959, 6.527, 6.333], [9.343, 12.036, 8.724], [12.798, 14.907, 12.562], [12.209, 3.583, 14.607], [1.952, 0.845, 5.053], [0.309, 0.101, 12.146], [0.825, 2.202, 13.359], [10.947, 1.584, 4.553], [10.205, 4.693, 12.65], [14.248, 3.8, 4.786], [1.427, 4.928, 5.429]], "Ge": [[9.895, 3.088, 6.228], [7.075, 6.766, 12.219], [11.492, 7.664, 2.662], [13.544, 2.689, 6.866], [12.133, 9.953, 7.531], [8.128, 4.157, 9.573], [8.079, 8.284, 4.813], [0.507, 8.451, 8.689], [10.796, 13.263, 2.115], [5.717, 11.262, 4.13], [2.544, 2.142, 0.629], [2.306, 10.289, 1.51], [5.017, 12.501, 9.877], [6.918, 3.169, 13.092], [1.854, 12.492, 2.587], [12.83, 10.871, 9.85], [13.747, 3.526, 12.751], [6.51, 13.87, 12.899], [12.707, 5.797, 5.344], [1.908, 5.7, 11.851], [8.963, 0.29, 5.339], [5.16, 2.402, 14.846], [12.211, 1.165, 14.71], [5.325, 9.448, 2.502], [2.058, 2.841, 6.551], [1.567, 12.35, 9.54], [10.305, 10.4, 14.402], [14.048, 9.579, 5.362], [3.509, 8.852, 11.101], [9.027, 11.518, 11.093], [2.623, 4.536, 3.26], [7.054, 10.295, 11.862], [6.08, 3.827, 5.704], [1.489, 14.719, 1.133], [4.618, 5.772, 2.203], [7.616, 12.756, 3.582], [13.535, 3.347, 1.931]], "Te": [[7.803, 8.949, 13.915], [3.592, 2.039, 3.347], [14.438, 11.822, 3.685], [14.04, 7.524, 3.445], [4.793, 6.047, 4.911], [0.361, 9.445, 0.029], [12.501, 2.01, 10.955], [5.616, 14.691, 0.29], [11.571, 7.996, 0.095], [4.569, 10.3, 0.165], [13.867, 0.584, 1.833], [13.046, 7.516, 8.358], [6.38, 3.638, 1.939], [8.286, 5.051, 14.483], [5.818, 4.468, 10.987], [9.946, 0.565, 0.792], [6.099, 8.554, 10.158], [6.822, 5.711, 7.65], [7.218, 0.382, 3.403], [6.944, 13.009, 8.131], [12.437, 12.321, 0.083], [3.509, 14.596, 10.416], [14.25, 5.931, 11.965], [11.581, 4.158, 7.906], [2.503, 6.814, 9.445], [1.252, 13.3, 13.859], [14.783, 12.596, 7.516], [0.32, 10.172, 10.792], [9.127, 13.519, 12.76], [3.361, 7.158, 13.391], [2.674, 3.177, 11.781], [9.352, 6.372, 10.657], [11.064, 9.956, 11.721], [9.247, 2.32, 12.026], [9.481, 9.477, 8.166], [4.44, 2.6, 7.641], [0.49, 2.472, 8.613], [12.533, 0.381, 6.216], [7.311, 7.748, 2.378], [13.068, 13.471, 9.526], [3.349, 12.221, 4.844], [8.365, 1.46, 7.624], [5.99, 0.788, 11.149], [3.021, 8.403, 3.249], [0.935, 4.395, 1.103], [3.52, 10.878, 8.486], [4.065, 14.858, 6.328], [8.579, 11.783, 1.405], [10.533, 9.326, 4.437], [9.44, 12.675, 5.472], [10.929, 5.083, 3.177], [1.533, 8.986, 6.343], [6.485, 9.85, 6.163]]}}, "run_times": ["melt and quench on a learned NEP in LAMMPS, and an anneal on PET-MAD-S 1.6, 6 runs (96 to 104 atoms): 912 to 1,028 s each on 4 vCPUs (AMD EPYC).", "r²SCAN+rVV10 relaxation in VASP, 6 runs (96 to 104 atoms): 619 to 1,237 s each on 16 vCPUs (AMD EPYC, Intel Xeon).", "r²SCAN response to a field in VASP, 3 runs (96 to 104 atoms): 2,269 to 2,852 s each on 16 vCPUs (AMD EPYC).", "r²SCAN+rVV10 force constants in VASP, 3 runs (96 to 104 atoms): 563 to 886 s each on 16 vCPUs (AMD EPYC, Intel Xeon).", "r²SCAN+rVV10 elastic constants in VASP, 6 runs (96 to 104 atoms): 794 to 1,702 s each on 16 vCPUs (AMD EPYC, Intel Xeon).", "HSE06 levels in VASP, 4 runs (96 to 104 atoms): 142 to 658 s each on 16 vCPUs (AMD EPYC).", "r²SCAN optical spectrum in VASP, 4 runs (96 to 104 atoms): 584 to 922 s each on 16 vCPUs (AMD EPYC, Intel Xeon).", "r²SCAN response to a field in VASP, with no result: 10,704 s on 16 vCPUs (AMD EPYC)."]}